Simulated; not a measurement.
{"formula": "RhTi6N4", "space_group": "Cmcm", "property": "Bader charges", "method": {"name": "r²SCAN, with Bader's analysis of the density", "program": "our DFT code", "known_error": "In our tests on over 100 crystals, our DFT code's and VASP's mean charges of an element differed by 0.01 e in the median, and by about 0.3 e at most, in perchlorates, where our DFT code's match a calculation with all the electrons."}, "notes": ["Sites are numbered by element in the order of the structure's list, and are given only where an element's atoms differ by 0.05 e or more.", "A Bader charge is not an oxidation state: in a salt it's usually smaller, and in an alloy it also counts how the atoms share the space.", "Our own script averages the atoms' charges, and gives any maximum of the density on a bond between two like atoms of a non-metal or metalloid to those atoms.", "Electrons between the atoms, as in an electride, count as an atom's unless the density has a maximum there."], "values": {"mean_charges_e": {"Rh": -2.06, "Ti": 1.58, "N": -1.85}, "charges_of_unlike_sites_e": {"Ti1": 1.75, "Ti2": 1.15, "Ti3": 1.74, "Ti4": 1.55}, "mean_basin_volumes_Å3": {"Rh": 23.3, "Ti": 9.0, "N": 11.6}}, "structure": {"cell": {"a": 3.01, "b": 10.268, "c": 16.006}, "sites": [["Rh", "4c", 0, 0.1656, 0.25], ["Ti", "4a", 0, 0, 0], ["Ti", "4c", 0, 0.8566, 0.25], ["Ti", "8f", 0, 0.2778, 0.0784], ["Ti", "8f", 0, 0.4618, 0.6488], ["N", "8f", 0, 0.0929, 0.62], ["N", "8f", 0, 0.3626, 0.5392]], "relaxed_in": "r²SCAN", "starting_structure": "a calculated one from the Alexandria database"}, "ground_state": {"method": "r²SCAN", "program": "our DFT code", "energy_above_hull_meV_per_atom": 28, "magnetic_order": "none"}, "run_times": {"this_property": ["Our DFT code, r²SCAN single point with Bader charges (22 atoms, 384 k-points): 48 s on 16 vCPUs (Intel Xeon)."]}}